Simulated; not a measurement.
{"formula": "K6Ti2O7", "space_group": "P2_1/c", "property": "spin–orbit splittings at the band edges", "method": {"name": "r²SCAN with spin–orbit coupling", "program": "dft", "known_error": "In our tests on 11 semiconductors with no atom heavier than tellurium, r²SCAN's split-off energies were typically 5% under the measured ones (in Carrier and Wei, arXiv:cond-mat/0403409), while its gaps are usually too narrow, and its spin splittings have had only one test against measurement (Sakano et al., arXiv:1205.3005)."}, "notes": ["The bands, and so the gap, were made self-consistent with spin–orbit coupling, with no atom moved.", "The crystal has an inversion, which with time reversal keeps every level twofold, so no band's spins are split.", "Coordinates of k are in the reciprocal axes of the conventional cell.", "The remaining notes are on the crystal's structure and ground state.", "In a wide-gap oxide of Ti, V, Nb, Ta, Mo or W, the gap in r²SCAN is typically 0 to 15% below the measured edge of absorption, by our tests."], "structure": {"cell": {"a": 6.552, "b": 9.267, "c": 11.287, "beta": 123.36}, "sites": [["K", "4e", 0.09, 0.2047, 0.2187], ["K", "4e", 0.2948, 0.526, 0.0455], ["K", "4e", 0.4428, 0.1562, 0.067], ["Ti", "4e", 0.1914, 0.6447, 0.6337], ["O", "2a", 0, 0, 0], ["O", "4e", 0.0013, 0.1986, 0.4275], ["O", "4e", 0.2618, 0.5969, 0.8065], ["O", "4e", 0.4655, 0.6745, 0.6356]], "relaxed_in": "r²SCAN", "starting_structure": "a calculated one from the Materials Project"}, "values": {"r²SCAN_gap_without_the_coupling_eV": 4.12, "r²SCAN_gap_with_the_coupling_eV": 4.12, "valence_top_at": "near k = (0.29, 0.04, 0.08)", "conduction_bottom_at": "Γ", "valence_spin_splitting_meV": 0, "valence_spin_splitting_coefficient_α_eV_Å": 0, "conduction_spin_splitting_meV": 0, "conduction_spin_splitting_coefficient_α_eV_Å": 0}, "ground_state": {"method": "r²SCAN", "program": "dft", "energy_above_hull_meV_per_atom": 3, "magnetic_order": "none"}, "notes_on_the_results": {"notes": ["Without the coupling, neither edge is a threefold level that lies clear of the other bands, so no split-off energy is given.", "The remaining notes are on the crystal's structure and ground state.", "The crystal's relaxation began in space group Pc with 30 atoms in the primitive cell, and ended within 0.03 Å of the higher symmetry of space group P2_1/c."]}, "run_times": {"this_property": ["r²SCAN+SOC single point with band energies (30 atoms, 16 k-points, with a search for the band edges over many further k-points): 58 s on 16 vCPUs (AMD EPYC)."]}}